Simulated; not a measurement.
{"formula": "Bi2FeAlO6", "space_group": "R3", "property": "altermagnetism and spin splitting", "method": {"name": "r²SCAN+U (U = 2.5 eV on Fe)", "program": "dft", "known_error": "Its classing of a given order agreed with a second analysis for all 137 antiferromagnets in our tests, so it is as sure as the calculated order and structure."}, "notes": ["These values belong to the calculated collinear order, which may well not be the real one, and another order would have others.", "The values leave out spin–orbit coupling.", "The remaining notes are on the crystal's structure and ground state.", "In our tests on oxides, the gap in r²SCAN with a U missed measured ones by 0.5 eV on average, and was about as often too wide as too narrow.", "r²SCAN+U can choose the wrong magnetic order, or give one to a crystal that really has none."], "structure": {"cell": {"a": 5.488, "c": 13.665}, "sites": [["Bi", "3a", 0, 0, 0], ["Bi", "3a", 0, 0, 0.4974], ["Fe", "3a", 0, 0, 0.2234], ["Al", "3a", 0, 0, 0.7188], ["O", "9b", 0.1143, 0.7755, 0.7861], ["O", "9b", 0.124, 0.3573, 0.2907]], "relaxed_in": "r²SCAN+U (U = 2.5 eV on Fe)", "starting_structure": "a calculated one from the Open Quantum Materials Database"}, "values": {"is_altermagnet": false, "largest_spin_moment_within_a_sphere_μB": 3.95}, "ground_state": {"method": "r²SCAN+U", "program": "dft", "energy_above_hull_meV_per_atom": 45, "magnetic_order": "antiferromagnetic"}, "notes_on_the_results": {"notes": ["In the calculated order, spins are opposed in 2/3 of the Fe–Fe pairs at 5.49 Å and in 2/3 at 5.55 Å. The real crystal's pattern can be another.", "It isn't an altermagnet, since a translation takes one spin's atoms to the other's, which makes the two spins' bands the same at every k-point. None of the orders that were searched is one."]}}